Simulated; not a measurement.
{"formula": "Sr2MnPt4Sb3", "space_group": "P-4m2", "property": "orbital make-up of the electronic states", "method": {"name": "r²SCAN, with Löwdin's projections of the states", "program": "our DFT code", "known_error": "In our tests on 61 crystals, our DFT code and VASP agreed within 0.05 eV on a centre and 1 point on a share nine times in ten, but another choice of orbitals often changes a share by 10 to 60% of itself, and typically moves a centre by 0.1 eV, or by 0.3 for an early metal's d and 0.7 for a metal's p."}, "notes": ["Our DFT code projects the states on free atoms' orbitals, made orthogonal by Löwdin's method, and our own script averages over energy, so counts and shares are approximate.", "A shell's centre is the mean energy of the middle 80% of its filled states, over all its element's atoms, and its marks are the means around their 10% and 90% points. Its count includes its share of the bonds, so a formally empty shell has one too.", "Energies are from the Fermi level, and states are counted down to −12 eV, or −17 for Sb 5s and Sb 5p. A shell may have gaps between its marks, so its centre is a mean and needn't be a level. Weight in a distant band can pull a mark far out, and the centre too.", "Densities of states are of both spins, and are converged to about 5%, except beside narrow peaks and in dips. Those at the Fermi level are averaged over about 0.1 eV, so beside a steep edge they take in its tail.", "The rest of the states lies in shells that aren't named, such as most elements' outer s, or in no orbital, as between the atoms. Most metals' empty p shells aren't projected on, so their neighbours' counts and shares take in part of that weight.", "The empty d shell of Sr is projected on for the shares, and not for the counts.", "The d shell of Sr is wide enough to take in part of the neighbours' states, so its weight at the Fermi level can be too high.", "These states are calculated without spin–orbit coupling, which would split Pt 5d and Sb 5p.", "The remaining notes are on the crystal's structure and ground state.", "r²SCAN can give a metal moments that are too large, or that the real one lacks, and can choose the wrong order."], "structure": {"cell": {"a": 4.604, "c": 10.613}, "sites": [["Sr", "2g", 0, 0.5, 0.2549], ["Mn", "1a", 0, 0, 0], ["Pt", "1c", 0.5, 0.5, 0.5], ["Pt", "1d", 0, 0, 0.5], ["Pt", "2g", 0, 0.5, 0.8778], ["Sb", "1b", 0.5, 0.5, 0], ["Sb", "2g", 0, 0.5, 0.6299]], "relaxed_in": "r²SCAN", "starting_structure": "a calculated one from the Alexandria database"}, "values": {"filled_shells": {"Mn 3d": {"electrons_per_atom": 5.4, "centre_eV": -3.52, "lower_mark_eV": -4.8, "upper_mark_eV": -2.0}, "Pt 5d": {"electrons_per_atom": 9.2, "centre_eV": -3.58, "lower_mark_eV": -5.2, "upper_mark_eV": -1.8}, "Sb 5s": {"electrons_per_atom": 1.7, "centre_eV": -10.25, "lower_mark_eV": -11.3, "upper_mark_eV": -3.9}, "Sb 5p": {"electrons_per_atom": 3.7, "centre_eV": -3.97, "lower_mark_eV": -6.2, "upper_mark_eV": -0.7}}, "states_at_the_fermi_level_per_eV_per_atom": 0.42, "mean_states_per_eV_per_atom_in_ranges_from_the_fermi_level": {"−1.5 to 0 eV": 0.5, "−0.3 to 0 eV": 0.39, "0 to 0.3 eV": 0.42, "0 to 1.5 eV": 0.41}, "shares_at_the_fermi_level_percent": {"Pt 5d": 30, "Sb 5p": 29, "Sr 4d": 18, "Mn 3d": 5, "Sb 5s": 3, "the rest": 15}, "states_at_the_fermi_level_per_eV_per_atom_of_its_element": {"Sr 4d": 0.38, "Mn 3d": 0.21, "Pt 5d": 0.31, "Sb 5s": 0.044, "Sb 5p": 0.41}}, "ground_state": {"method": "r²SCAN", "program": "our DFT code", "energy_above_hull_meV_per_atom": 44, "magnetic_order": "antiferromagnetic"}, "notes_on_the_results": {"notes": ["Within 1.5 eV of the Fermi level the density of states, per eV and atom and averaged over about 0.1 eV, is highest (0.73) at −0.95 eV. It stays above half of that from −1.83 to +0.38 eV, which reaches beyond those 1.5 eV. Within 1.5 eV of the Fermi level it is lowest (0.29) at +0.80 eV."]}, "run_times": {"this_property": ["Our DFT code, r²SCAN single point with density of states, 2 runs (20 atoms, 144 k-points, 700-point k-mesh for the density of states, spin-polarised): 2.3 to 3.3 min each on 16 vCPUs (AMD EPYC).", "Of these, the runs added for the analysis of the shells (methods run: r²SCAN) used 37 vCPU-minutes.", "Of these, the runs added for the analysis of the Fermi level (methods run: r²SCAN) used 53 vCPU-minutes.", "A calculation may also rest on runs that weren't added for it."]}}